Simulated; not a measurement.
{"material": "Ir(001) on ZrSiO₄(100) (zircon structure)", "family": "metal films on oxides and halides", "design": {"metal": "Ir(001)", "substrate": "ZrSiO4(100)"}, "interface": "Ir(001) on ZrSiO₄(100) (zircon structure)", "metal_structure": "fcc", "model": "A clean film on a clean face, at 0 K. It is strained to a common cell with at least six of its atoms to a layer, and never to a smaller one or a multiple of that, even where the two lattices match, so it usually meets the face at many different sites. The work of adhesion is the work to part them, or twice the metal's surface energy if that is less. The contact angle follows from it by the Young–Dupré equation.", "method": "r²SCAN+rVV10 with PAW at 450 eV, in the DFT code. The learned potential PET-MAD searched for the face's reconstruction and the film's placing, and DFT relaxed the lowest that it found, with the ceramic's lower half held and the film's outer layers rigid. There is no dipole correction. Each material's crystal and surface energy, and an insulator's band edges, were calculated once beforehand, and aren't among this design's timed runs.", "check_against_measurements": {"summary": "The work of adhesion was compared with published wetting, mostly read at second hand (Harding 1970, Ogino 1973, Li 1992, Gladkikh 2015, and others). Nearly all is of liquid drops, whose works were divided by 0.78, the median ratio of the liquids' measured tensions to the calculated surface energies. On 46 pairs, changes were 0.73 J/m² off, against 0.84 for predicting none, but changes of substrate alone were no better than predicting none, and Fe, Co and Ni on silica came out about 1 J/m² too low. So the least change is supported only for a change of metal. A single contact angle, fitted to all pairs, does better, at 0.60. Pairs that reacted in the laboratory were left out, though some are allowed here, such as Ti on MgO. The angle was not scored, and the height and the barrier are unchecked. Three pairs that were found later, on Y₂O₃ and BaTiO₃, were missed by 0.4 to 0.6 J/m², and leave those figures nearly as they are. Only 16 of the listed crystals were compared, so the rest are unchecked, as are films of Sb, Bi and compounds.", "properties": {"work of adhesion": {"bar": "missed, with an error in a change of 0.73 J/m² where at most 0.45 was allowed, and 73% of signs right where 80% were needed", "least_change_taken_as_resolved": "0.8 J/m²"}}, "failed": {"a work of adhesion's change between two substrates": "an error in a change of 0.68 J/m², against a bar of 0.45 and 0.60 for predicting no change"}}, "work_of_adhesion_J_per_m2": 1.27, "work_to_part_J_per_m2": 1.27, "work_to_part_before_sides_relax_J_per_m2": 1.62, "work_to_part_by_PET_MAD_J_per_m2": 0.64, "contact_angle_degrees": 130, "metal_surface_energy_J_per_m2": 3.55, "ceramic_surface_energy_mean_of_both_faces_J_per_m2": 1.28, "first_layer_above_highest_ceramic_atom_angstrom": 1.92, "first_layer_to_nearest_ceramic_atom": {"Ir–O": {"least_angstrom": 2.03, "mean_angstrom": 2.75}, "Ir–Zr": {"least_angstrom": 3.36, "mean_angstrom": 3.57}, "Ir–Si": {"least_angstrom": 3.38, "mean_angstrom": 3.59}}, "area_angstrom2": 118.6, "film_principal_strains": [0.0662, -0.0544], "angle_as_laid_between_film_shortest_in_plane_bond_and_face_shortest_repeat_degrees": 17.5, "k_mesh": [3, 2, 1], "electron_barrier_with_HSE06_edges_eV": 2.47, "ceramic_HSE06_gap_on_its_mesh_eV": 6.51, "barrier_range_over_the_middle_atoms_eV": 0.29, "barrier_definition": "The bulk's HSE06 conduction edge, lined up on the electrostatic potential at the slab's middle atoms, less the slab's r²SCAN+rVV10 Fermi level. The range is the span of those atoms' line-ups. That span is between single sites of a thin, relaxed slab, and isn't the mean's error. In 101 test designs the innermost atoms alone moved the mean by at most about 0.25 eV.", "bulk_HSE06_and_r2SCAN_edges_seconds_on_16_CPUs": 24, "structure_relaxed_by_PET_MAD": {"cell_angstrom": [[5.982, 6.607, 0.0], [-11.965, 6.607, 0.0], [0.0, 0.0, 27.691]], "elements": ["O", "O", "O", "O", "O", "O", "Zr", "Zr", "Zr", "Si", "Si", "Si", "O", "O", "O", "O", "O", "O", "Zr", "Zr", "Zr", "Si", "Si", "Si", "O", "O", "O", "O", "O", "O", "O", "O", "O", "O", "O", "O", "O", "O", "O", "O", "O", "O", "Zr", "Zr", "Zr", "Si", "Si", "Si", "O", "O", "O", "O", "O", "O", "Zr", "Zr", "Zr", "Si", "Si", "Si", "O", "O", "O", "O", "O", "O", "O", "O", "O", "O", "O", "O", "O", "O", "O", "O", "O", "O", "Zr", "Zr", "Zr", "Si", "Si", "Si", "O", "O", "O", "O", "O", "O", "Zr", "Zr", "Zr", "Si", "Si", "Si", "O", "O", "O", "O", "O", "O", "O", "O", "O", "O", "O", "O", "Ir", "Ir", "Ir", "Ir", "Ir", "Ir", "Ir", "Ir", "Ir", "Ir", "Ir", "Ir", "Ir", "Ir", "Ir", "Ir", "Ir", "Ir", "Ir", "Ir", "Ir", "Ir", "Ir", "Ir", "Ir", "Ir", "Ir", "Ir", "Ir", "Ir", "Ir", "Ir", "Ir", "Ir", "Ir", "Ir", "Ir", "Ir", "Ir", "Ir", "Ir", "Ir", "Ir", "Ir", "Ir", "Ir", "Ir", "Ir", "Ir", "Ir", "Ir", "Ir", "Ir", "Ir", "Ir", "Ir", "Ir", "Ir", "Ir", "Ir", "Ir", "Ir", "Ir", "Ir"], "positions_angstrom": [[-3.484, 8.258, 5.501], [-9.466, 8.258, 5.501], [2.499, 8.258, 5.501], [-8.482, 4.954, 5.5], [3.483, 4.954, 5.5], [-2.5, 4.954, 5.5], [-6.802, 4.954, 6.722], [-6.802, 11.561, 6.722], [-0.82, 4.954, 6.722], [-2.278, 8.258, 6.563], [-8.261, 8.258, 6.563], [-2.278, 1.65, 6.563], [-1.14, 9.449, 6.546], [-7.123, 9.449, 6.546], [-1.14, 2.841, 6.546], [-1.139, 7.068, 6.547], [-7.122, 7.068, 6.547], [4.843, 7.068, 6.547], [-5.164, 8.258, 6.723], [0.819, 1.65, 6.723], [0.819, 8.258, 6.723], [-3.704, 11.56, 6.563], [2.278, 4.953, 6.563], [-3.704, 4.953, 6.563], [-10.824, 6.144, 6.547], [1.141, 6.144, 6.547], [-4.842, 6.144, 6.547], [-4.843, 10.371, 6.546], [1.14, 3.763, 6.546], [-4.843, 3.763, 6.546], [-3.259, 8.258, 7.91], [-9.242, 8.258, 7.91], [2.723, 8.258, 7.91], [-8.704, 4.954, 7.909], [3.261, 4.954, 7.909], [-2.722, 4.954, 7.909], [-6.319, 4.955, 8.768], [-6.319, 11.562, 8.768], [-0.337, 4.955, 8.768], [-5.646, 8.26, 8.768], [0.336, 1.653, 8.768], [0.336, 8.26, 8.768], [-3.739, 8.259, 9.986], [-9.722, 8.259, 9.986], [2.243, 8.259, 9.986], [-5.235, 11.563, 9.986], [0.748, 4.956, 9.986], [-5.235, 4.956, 9.986], [-10.146, 6.174, 9.986], [1.818, 6.174, 9.986], [-4.164, 6.174, 9.986], [-4.164, 10.345, 9.986], [1.818, 3.737, 9.986], [-4.164, 3.737, 9.986], [-8.226, 4.956, 9.986], [3.739, 4.956, 9.986], [-2.244, 4.956, 9.986], [-0.748, 8.259, 9.986], [-6.73, 8.259, 9.986], [-0.748, 1.652, 9.986], [-1.819, 9.478, 9.986], [-7.801, 9.478, 9.986], [-1.819, 2.87, 9.986], [-1.819, 7.041, 9.986], [-7.801, 7.041, 9.986], [4.164, 7.041, 9.986], [-6.282, 4.958, 11.238], [-6.3, 11.576, 11.228], [-0.323, 4.96, 11.222], [-5.664, 8.249, 11.228], [0.3, 1.652, 11.238], [0.322, 8.258, 11.222], [-3.318, 8.235, 12.078], [-9.299, 8.231, 12.059], [2.665, 8.262, 12.109], [-8.649, 4.985, 12.059], [3.316, 4.984, 12.076], [-2.666, 4.958, 12.111], [-6.696, 4.956, 13.292], [-6.716, 11.545, 13.301], [-0.734, 4.962, 13.295], [-2.242, 8.297, 13.291], [-8.231, 8.253, 13.275], [-2.282, 1.624, 13.362], [-1.142, 9.492, 13.248], [-7.14, 9.456, 13.242], [-1.212, 2.855, 13.373], [-1.164, 7.075, 13.318], [-7.142, 7.048, 13.341], [4.8, 7.03, 13.359], [-5.248, 8.282, 13.3], [0.715, 1.654, 13.292], [0.732, 8.256, 13.291], [-3.732, 11.574, 13.277], [2.241, 4.922, 13.289], [-3.701, 4.986, 13.365], [-10.804, 6.172, 13.342], [1.163, 6.143, 13.315], [-4.798, 6.188, 13.361], [-4.824, 10.372, 13.244], [1.139, 3.728, 13.246], [-4.773, 3.756, 13.372], [-3.379, 8.429, 14.446], [-9.385, 8.293, 14.409], [2.539, 8.169, 14.508], [-8.561, 4.937, 14.412], [3.381, 4.796, 14.443], [-2.542, 5.047, 14.515], [-2.208, 11.625, 16.412], [-3.317, 9.063, 16.428], [-4.53, 6.602, 16.548], [0.395, 10.787, 16.464], [-4.966, 12.368, 16.468], [-5.991, 9.926, 16.446], [-7.018, 7.487, 16.479], [-7.452, 13.246, 16.551], [-8.67, 10.788, 16.425], [-9.778, 8.227, 16.407], [-10.124, 14.027, 16.388], [-11.288, 11.507, 16.408], [-6.397, 15.665, 16.462], [-0.698, 8.332, 16.419], [-13.827, 12.424, 16.395], [-8.983, 16.53, 16.56], [-0.453, 12.358, 18.344], [-1.573, 9.899, 18.307], [-2.611, 7.413, 18.328], [-3.769, 4.952, 18.382], [-2.983, 13.238, 18.307], [-4.121, 10.724, 18.289], [-5.237, 8.268, 18.378], [-5.518, 14.112, 18.346], [-6.708, 11.598, 18.38], [-7.825, 9.144, 18.293], [-8.182, 14.91, 18.383], [-9.338, 12.447, 18.33], [-10.378, 9.96, 18.309], [-10.855, 15.694, 18.348], [-11.956, 13.231, 18.218], [-13.066, 10.771, 18.348], [-2.242, 11.582, 20.274], [-3.364, 9.104, 20.274], [-4.486, 6.626, 20.274], [0.375, 10.756, 20.274], [-4.86, 12.408, 20.274], [-5.982, 9.93, 20.274], [-7.103, 7.452, 20.274], [-7.477, 13.234, 20.274], [-8.599, 10.756, 20.274], [-9.72, 8.278, 20.274], [-10.094, 14.06, 20.274], [-11.216, 11.582, 20.274], [-6.355, 15.711, 20.274], [-0.747, 8.278, 20.274], [-13.834, 12.408, 20.274], [-8.973, 16.537, 20.274], [-0.373, 12.408, 22.191], [-1.495, 9.93, 22.191], [-2.616, 7.452, 22.191], [-3.738, 4.974, 22.191], [-2.99, 13.234, 22.191], [-4.112, 10.756, 22.191], [-5.234, 8.278, 22.191], [-5.608, 14.06, 22.191], [-6.729, 11.582, 22.191], [-7.851, 9.104, 22.191], [-8.225, 14.886, 22.191], [-9.347, 12.408, 22.191], [-10.468, 9.93, 22.191], [-10.842, 15.711, 22.191], [-11.964, 13.234, 22.191], [-13.086, 10.756, 22.191]]}, "structure_relaxed_by_DFT": {"cell_angstrom": [[5.982, 6.607, 0.0], [-11.965, 6.607, 0.0], [0.0, 0.0, 27.691]], "elements": ["O", "O", "O", "O", "O", "O", "Zr", "Zr", "Zr", "Si", "Si", "Si", "O", "O", "O", "O", "O", "O", "Zr", "Zr", "Zr", "Si", "Si", "Si", "O", "O", "O", "O", "O", "O", "O", "O", "O", "O", "O", "O", "O", "O", "O", "O", "O", "O", "Zr", "Zr", "Zr", "Si", "Si", "Si", "O", "O", "O", "O", "O", "O", "Zr", "Zr", "Zr", "Si", "Si", "Si", "O", "O", "O", "O", "O", "O", "O", "O", "O", "O", "O", "O", "O", "O", "O", "O", "O", "O", "Zr", "Zr", "Zr", "Si", "Si", "Si", "O", "O", "O", "O", "O", "O", "Zr", "Zr", "Zr", "Si", "Si", "Si", "O", "O", "O", "O", "O", "O", "O", "O", "O", "O", "O", "O", "Ir", "Ir", "Ir", "Ir", "Ir", "Ir", "Ir", "Ir", "Ir", "Ir", "Ir", "Ir", "Ir", "Ir", "Ir", "Ir", "Ir", "Ir", "Ir", "Ir", "Ir", "Ir", "Ir", "Ir", "Ir", "Ir", "Ir", "Ir", "Ir", "Ir", "Ir", "Ir", "Ir", "Ir", "Ir", "Ir", "Ir", "Ir", "Ir", "Ir", "Ir", "Ir", "Ir", "Ir", "Ir", "Ir", "Ir", "Ir", "Ir", "Ir", "Ir", "Ir", "Ir", "Ir", "Ir", "Ir", "Ir", "Ir", "Ir", "Ir", "Ir", "Ir", "Ir", "Ir"], "positions_angstrom": [[-3.484, 8.258, 5.501], [-9.466, 8.258, 5.501], [2.499, 8.258, 5.501], [-8.482, 4.954, 5.5], [3.483, 4.954, 5.5], [-2.5, 4.954, 5.5], [-6.802, 4.954, 6.722], [-6.802, 11.561, 6.722], [-0.82, 4.954, 6.722], [-2.278, 8.258, 6.563], [-8.261, 8.258, 6.563], [-2.278, 1.65, 6.563], [-1.14, 9.449, 6.546], [-7.123, 9.449, 6.546], [-1.14, 2.841, 6.546], [-1.139, 7.068, 6.547], [-7.122, 7.068, 6.547], [4.843, 7.068, 6.547], [-5.164, 8.258, 6.723], [0.819, 1.65, 6.723], [0.819, 8.258, 6.723], [-3.704, 11.56, 6.563], [2.278, 4.953, 6.563], [-3.704, 4.953, 6.563], [-10.824, 6.144, 6.547], [1.141, 6.144, 6.547], [-4.842, 6.144, 6.547], [-4.843, 10.371, 6.546], [1.14, 3.763, 6.546], [-4.843, 3.763, 6.546], [-3.259, 8.258, 7.91], [-9.242, 8.258, 7.91], [2.723, 8.258, 7.91], [-8.704, 4.954, 7.909], [3.261, 4.954, 7.909], [-2.722, 4.954, 7.909], [-6.319, 4.955, 8.768], [-6.319, 11.562, 8.768], [-0.337, 4.955, 8.768], [-5.646, 8.26, 8.768], [0.336, 1.653, 8.768], [0.336, 8.26, 8.768], [-3.739, 8.259, 9.986], [-9.722, 8.259, 9.986], [2.243, 8.259, 9.986], [-5.235, 11.563, 9.986], [0.748, 4.956, 9.986], [-5.235, 4.956, 9.986], [-10.146, 6.174, 9.986], [1.818, 6.174, 9.986], [-4.164, 6.174, 9.986], [-4.164, 10.345, 9.986], [1.818, 3.737, 9.986], [-4.164, 3.737, 9.986], [-8.226, 4.956, 9.986], [3.739, 4.956, 9.986], [-2.244, 4.956, 9.986], [-0.748, 8.259, 9.986], [-6.73, 8.259, 9.986], [-0.748, 1.652, 9.986], [-1.819, 9.478, 9.986], [-7.801, 9.478, 9.986], [-1.819, 2.87, 9.986], [-1.819, 7.041, 9.986], [-7.801, 7.041, 9.986], [4.164, 7.041, 9.986], [-6.292, 4.961, 11.219], [-6.308, 11.576, 11.209], [-0.331, 4.96, 11.204], [-5.656, 8.248, 11.209], [0.311, 1.648, 11.219], [0.331, 8.255, 11.204], [-3.314, 8.236, 12.051], [-9.291, 8.231, 12.034], [2.667, 8.256, 12.084], [-8.654, 4.985, 12.035], [3.316, 4.98, 12.05], [-2.665, 4.961, 12.086], [-6.701, 4.954, 13.3], [-6.725, 11.541, 13.287], [-0.734, 4.956, 13.295], [-2.237, 8.295, 13.267], [-8.225, 8.254, 13.253], [-2.275, 1.629, 13.335], [-1.143, 9.492, 13.208], [-7.136, 9.456, 13.206], [-1.205, 2.858, 13.319], [-1.172, 7.064, 13.28], [-7.142, 7.042, 13.311], [4.794, 7.025, 13.337], [-5.238, 8.284, 13.286], [0.721, 1.656, 13.298], [0.735, 8.26, 13.293], [-3.738, 11.572, 13.253], [2.238, 4.924, 13.265], [-3.705, 4.98, 13.336], [-10.803, 6.176, 13.312], [1.171, 6.154, 13.276], [-4.791, 6.192, 13.338], [-4.827, 10.37, 13.206], [1.144, 3.726, 13.208], [-4.775, 3.751, 13.318], [-3.394, 8.435, 14.406], [-9.391, 8.296, 14.381], [2.536, 8.209, 14.483], [-8.553, 4.926, 14.382], [3.395, 4.788, 14.405], [-2.536, 5.003, 14.488], [-2.189, 11.614, 16.373], [-3.317, 9.057, 16.385], [-4.513, 6.597, 16.486], [0.379, 10.789, 16.392], [-4.945, 12.383, 16.435], [-5.984, 9.923, 16.407], [-7.028, 7.465, 16.438], [-7.458, 13.252, 16.487], [-8.653, 10.79, 16.385], [-9.785, 8.233, 16.37], [-10.121, 14.008, 16.35], [-11.293, 11.526, 16.362], [-6.369, 15.666, 16.394], [-0.679, 8.319, 16.365], [-13.815, 12.446, 16.353], [-8.978, 16.532, 16.482], [-0.425, 12.367, 18.277], [-1.556, 9.894, 18.239], [-2.626, 7.418, 18.267], [-3.768, 4.943, 18.307], [-2.991, 13.23, 18.242], [-4.116, 10.727, 18.231], [-5.251, 8.275, 18.291], [-5.557, 14.091, 18.277], [-6.715, 11.575, 18.291], [-7.849, 9.124, 18.231], [-8.199, 14.907, 18.306], [-9.34, 12.432, 18.267], [-10.408, 9.957, 18.238], [-10.868, 15.696, 18.251], [-11.965, 13.227, 18.178], [-13.062, 10.761, 18.254], [-2.245, 11.576, 20.198], [-3.367, 9.098, 20.198], [-4.489, 6.621, 20.198], [0.372, 10.75, 20.198], [-4.863, 12.402, 20.198], [-5.984, 9.924, 20.198], [-7.106, 7.447, 20.198], [-7.48, 13.228, 20.198], [-8.602, 10.75, 20.198], [-9.723, 8.272, 20.198], [-10.097, 14.054, 20.198], [-11.219, 11.576, 20.198], [-6.358, 15.706, 20.198], [-0.75, 8.272, 20.198], [-13.836, 12.402, 20.198], [-8.976, 16.532, 20.198], [-0.376, 12.402, 22.115], [-1.498, 9.924, 22.115], [-2.619, 7.447, 22.115], [-3.741, 4.969, 22.115], [-2.993, 13.228, 22.115], [-4.115, 10.75, 22.115], [-5.237, 8.272, 22.115], [-5.61, 14.054, 22.115], [-6.732, 11.576, 22.115], [-7.854, 9.098, 22.115], [-8.228, 14.88, 22.115], [-9.35, 12.402, 22.115], [-10.471, 9.924, 22.115], [-10.845, 15.706, 22.115], [-11.967, 13.228, 22.115], [-13.089, 10.75, 22.115]]}, "run_times": ["search of a film's placings with PET-MAD (172 atoms): 327 s on 16 vCPUs (AMD EPYC).", "r²SCAN+rVV10 relaxation of a slab, 5 runs (64 to 172 atoms): 44 to 843 s each on 16 vCPUs (AMD EPYC, Intel Xeon).", "r²SCAN+rVV10 levels of a slab (172 atoms): 120 s on 16 vCPUs (AMD EPYC)."]}